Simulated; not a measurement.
{"formula": "Tl3CoBr5", "space_group": "I4/mcm", "property": "effective masses", "method": {"name": "r²SCAN+U+rVV10 without spin–orbit coupling or phonons, as the bare bands' conductivity masses, averaged over each edge's carriers at 300 K", "program": "The DFT code and BoltzTraP2 26.3.1"}, "notes": ["A carrier's mass is the harmonic mean over directions.", "The distance to the next band is the least at one k-point, among the states within 0.1 eV of the edge.", "Spin–orbit coupling on its heavy atoms can change the masses markedly.", "The moments are held in their order, which a real crystal may have lost at 300 K. Another order, even of nearly the same energy, can halve or double a heavy mass.", "These masses can depend strongly on the U, and with the same U two codes differed by a quarter in one of our tests. Real carriers in such a crystal may hop as small polarons, which are left out.", "Coordinates of k are in the reciprocal axes of the conventional cell.", "The remaining notes are on the crystal's structure and ground state.", "In our tests on five chlorides and bromides, the gap in r²SCAN with a U was up to 1.5 eV too narrow.", "With spin–orbit coupling a gap in r²SCAN+U+rVV10 is usually too narrow, so it needn't be nearer the real one than the gap without.", "r²SCAN+U+rVV10 can choose the wrong magnetic order, or give one to a crystal that really has none."], "caution": "Some of these results are doubtful; see the notes after them.", "values": {"electron_mass_mₑ": 5.4, "electron_masses_by_direction_mₑ": {"in the ab plane": 5.9, "along c": 4.7}, "electron_density_of_states_mass_mₑ": 3.5, "effective_density_of_conduction_states_at_300_K_per_cm3": 1.6e+20, "conduction_bottom_at": "Γ", "distance_to_the_next_conduction_band_of_its_spin_eV": 0.05, "hole_mass_mₑ": 1.7, "hole_masses_by_direction_mₑ": {"in the ab plane": 1.2, "along c": 6.8}, "hole_density_of_states_mass_mₑ": 5.9, "effective_density_of_valence_states_at_300_K_per_cm3": 3.6e+20, "valence_top_at": "near k = (0.13, 0, 0.93)", "distance_to_the_next_valence_band_of_its_spin_eV": 0.0}, "structure": {"cell": {"a": 8.522, "c": 15.248}, "sites": [["Tl", "4a", 0, 0, 0.25], ["Tl", "8h", 0.1508, 0.6508, 0], ["Co", "4b", 0, 0.5, 0.25], ["Br", "4c", 0, 0, 0], ["Br", "16l", 0.1575, 0.6575, 0.3473]], "relaxed_in": "r²SCAN+U+rVV10 (U = 2.3 eV on Co)", "starting_structure": "a calculated one from the Alexandria database"}, "ground_state": {"method": "r²SCAN+U+rVV10", "program": "dft", "energy_above_hull_meV_per_atom": 0, "magnetic_order": "antiferromagnetic"}, "notes_on_the_results": {"on_the_method": {"known_error": "We have no test on magnets or on bands as narrow as its electrons', whose masses depend strongly on the functional and the U, and whose real carriers often hop as small polarons."}}, "run_times": {"this_property": ["r²SCAN+U+rVV10 single point with band energies, 7 runs (18 atoms, 75 k-points, spin-polarised): from 9 s (bands at 1 k-point) to 2.2 min (bands at 320 k-points) on 16 vCPUs, summing to 7.9 min.", "BoltzTraP2, band interpolation and Boltzmann transport (18 atoms, 14 bands, 510 irreducible k-points): 11 s on 4 vCPUs (AMD EPYC).", "Together these used 2.1 vCPU-hours."]}}